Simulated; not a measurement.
{"formula": "NiSi", "space_group": "Pm-3m", "property": "surface energy and work function", "of": {"face": "(1 1 1)", "termination": "half a plane of Si, with Ni at 0.81 Å beneath it as cut"}, "method": {"name": "r²SCAN on a slab", "program": "dft", "known_error": "In our r²SCAN tests, work functions were 0.2 eV too low on average and up to 0.7 (37 faces of 16 crystals), and five elements' mean surface energies within 21% of measurement; compounds' are untested."}, "notes": ["The slab has no spin, so any moment that Ni would take up at the face is left out.", "The surface stress is rough: in our test on one face of a metal, it went from 0.8 to 1.9 N/m with the mesh and the thickness.", "The cut leaves half of one plane on each side, and a face that ends in a whole plane can have very different values.", "The cut breaks 44.2 Ni–Si (2.42 Å) and 22.1 Ni–Ni (2.80 Å) bonds per nm², for the two new faces together.", "The slab is bare and stoichiometric. A learned potential (PET-OMat) chose its cut and starting positions, from which r²SCAN relaxed it. A reconstruction may have been missed, and no other thickness was tried."], "structure": {"cell": {"a": 2.8}, "sites": [["Ni", "1a", 0, 0, 0], ["Si", "1b", 0.5, 0.5, 0.5]], "relaxed_in": "r²SCAN", "starting_structure": "a calculated one from the Materials Cloud three-dimensional crystals database, as copied in the data set Massive Atomic Diversity", "slab": {"atoms": 40, "thickness_A": 16.2, "surface_cell": {"a": 3.96, "b": 6.86, "gamma": 90.0}}}, "values": {"surface_energy_J_per_m2": 0.55, "work_function_eV": 4.97, "tensile_surface_stress_averaged_over_directions_N_per_m": 4.6, "outer_atoms_move_out_from_slab_middle_A": {"Si": -0.09}}, "measured": ["Measured on NiSi (Pnma): work function 4.82 eV."], "ground_state": {"method": "r²SCAN", "program": "dft", "energy_above_hull_meV_per_atom": 239, "magnetic_order": "none"}, "notes_on_the_results": {"notes": ["Another cut of this face gives 0.61 J/m².", "The remaining notes are on the crystal's structure and ground state.", "The crystal lies 239 meV per atom above another structure of this formula, a measured one (COD 2300558) in space group Pnma."]}, "run_times": {"this_property": ["The learned potential PET-OMat, first guess at the structure, which DFT may not use (2 atoms): 8 s on 4 vCPUs (Intel Xeon).", "The learned potential PET-OMat, screening and relaxations of candidate slabs, 4 runs (at most 112 atoms): from 25 s (1 face) to 3.5 min (7 faces) on 16 vCPUs, summing to 6.8 min.", "r²SCAN relaxation in a fixed cell, 4 runs (cell with vacuum): from 14 s (16 atoms, 130 k-points, 5 steps) to 63 s (40 atoms, 60 k-points, 7 steps) on 16 vCPUs (AMD EPYC), summing to 2.8 min.", "r²SCAN single point, 4 runs (cell with vacuum): from 17 s (16 atoms, 280 k-points) to 61 s (40 atoms, 112 k-points) on 16 vCPUs (AMD EPYC), summing to 2.9 min.", "r²SCAN single point, 3 runs: from 20 s (2 atoms, 9,240 k-points) to 45 s (4 atoms, 4,592 k-points) on 4 vCPUs (AMD EPYC), summing to 85 s.", "Together these used 3.4 vCPU-hours.", "These runs were for 4 cuts of its faces together."]}}